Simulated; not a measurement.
{"formula": "Ru2AlB2", "space_group": "I4/mmm", "property": "Mössbauer parameters", "of": {"nucleus": "99Ru"}, "method": {"name": "r²SCAN", "program": "dft", "known_error": "In our tests its isomer shifts missed 11 measured ones by 0.06 mm/s on average, of a range of 1.9."}, "notes": ["The parameters are for atoms at rest. Velocities are for the γ ray of 89.4 keV. The coupling is eQVzz, for the excited level's tabulated quadrupole moment Q of +231 mb (Stone, IAEA, INDC(NDS)-0833, 2021).", "The isomer shift is against Ru metal, from the density at the nucleus by a straight line that is fitted to the measured shifts of 11 sites. Four of those are complex ions, which we calculated in salts of our own choice. We haven't compared this nucleus's calculated couplings with measured ones."], "structure": {"cell": {"a": 2.89, "c": 12.815}, "sites": [["Ru", "4e", 0, 0, 0.3774], ["Al", "2a", 0, 0, 0], ["B", "4d", 0, 0.5, 0.25]], "relaxed_in": "r²SCAN", "starting_structure": "a calculated one from the Alexandria database"}, "values": {"sites": {"Ru": {"isomer_shift_mm_per_s": -0.16, "quadrupole_coupling_mm_per_s": -0.63, "Vzz_1e21_V_per_m2": -8.13, "asymmetry": 0, "Vzz_axis": "along c"}}}, "ground_state": {"method": "r²SCAN", "program": "dft", "energy_above_hull_meV_per_atom": 96, "magnetic_order": "none"}, "notes_on_the_results": {"notes": ["By Löwdin's projections, Ru's d orbitals hold 7.33 electrons, and dxy + dx²−y² − (dxz + dyz)/2 − dz² is +0.06, with z along the axis of Vzz. These counts move charge from anions to cations, so they compare only between sites with like neighbours, and to about 0.03 electron. A positive imbalance makes Vzz more positive, but uneven p orbitals, which aren't counted, often outweigh it."]}, "run_times": {"this_property": ["r²SCAN single point with electric field gradients, 2 runs (5 atoms): 15 s (3,456 k-points) and 34 s (8,000 k-points) on 4 vCPUs (Intel Xeon).", "r²SCAN single point (5 atoms, 1,600 k-points): 8 s on 4 vCPUs (Intel Xeon).", "Together these used 3.8 vCPU-minutes."]}}